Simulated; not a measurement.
{"formula": "Nd2Cu2O2SeS", "space_group": "P4mm", "property": "refractive index and optical absorption", "method": {"name": "r²SCAN by independent particles, moved to HSE06's gap, without excitons, local fields, phonons or spin–orbit coupling", "program": "our DFT code", "known_error": "We have no test with 4f electrons held in the core, and in our tests on 54 other crystals with direct gaps over 1.2 eV, it missed the refractive index measured below the gap by 3% on average."}, "notes": ["The 4f electrons of Nd are held in the core, so every transition from or to them is missing, and the real crystal can absorb light below these onsets.", "The onsets share the error of HSE06's gap. In our tests on 80 compounds of Cu or Ag, HSE06 missed the measured gap by 0.35 eV on average, and was usually too narrow.", "The remaining notes are on the crystal's structure and ground state.", "Nd is calculated as trivalent, with its 4f electrons held in the core, so their moment and levels are left out. Its PAW file is pslibrary's, regenerated with an added f projector that was set by agreement with VASP.", "r²SCAN puts Cu's and Ag's filled d levels too high, so such a compound's gap is typically 0.6 to 1.1 eV too narrow, and can close."], "structure": {"cell": {"a": 3.962, "c": 8.631}, "sites": [["Nd", "1a", 0, 0, 0], ["Nd", "1b", 0.5, 0.5, 0.2822], ["Cu", "2c", 0.5, 0, 0.6614], ["O", "2c", 0.5, 0, 0.1408], ["Se", "1a", 0, 0, 0.4775], ["S", "1b", 0.5, 0.5, 0.8127]], "relaxed_in": "r²SCAN", "starting_structure": "a calculated one from the Open Quantum Materials Database"}, "values": {"refractive_index_at_long_wavelengths": 2.54, "electronic_permittivity": 6.43, "refractive_index_at_589_nm": 2.69, "refractive_index_at_589_nm_by_polarisation": {"across c": 2.75, "along c": 2.59}, "birefringence_at_long_wavelengths": 0.115, "birefringence_at_589_nm": 0.16, "abbe_number": null, "onset_of_direct_absorption_at_1_per_μm_eV": 2.73, "onset_above_band_gap_eV": 0.07, "onset_of_direct_absorption_at_10_per_μm_eV": 3.48, "direct_absorption_at_589_nm_per_μm": 0, "efficiency_of_an_ideal_solar_cell_0.5_μm_thick_by_direct_absorption_percent": 7.7}, "ground_state": {"method": "r²SCAN", "program": "our DFT code", "energy_above_hull_meV_per_atom": 9, "magnetic_order_without_4f_moments": "none"}, "notes_on_the_results": {"notes": ["Every transition is moved up by 0.70 eV, which makes the least direct gap 2.67 eV, as in HSE06. That is also its band gap.", "The transition across r²SCAN's least direct gap, at Γ, is allowed: its Kane energy 2|p|²/m is 1.68 eV, as a mean over polarisations (2.5 across c and 0.00 along c). That is summed over the 2 transitions within about 0.03 eV of the lowest.", "Some polarisation reaches 1 per μm at 2.70 eV, and at 3.14 eV all of them do, a spread of 0.43 eV. By axis, it is first reached at 2.70 eV across c and 3.14 eV along c.", "Up to 10 eV, the mean ε₂, smoothed by 0.1 eV, has 5 peaks, of which the lowest in energy and the most prominent are 7.4 at 4.8 eV, 7.0 at 6.0 eV, 9.4 at 7.0 eV and 8.8 at 8.0 eV.", "The mean index rises by 0.1542 from 656 to 486 nm, for an Abbe number of 11.0, which doesn't count, since the crystal absorbs at or near those wavelengths.", "Sunlight (AM1.5G) offers 4.3 mA/cm² above the band gap of 2.67 eV, of which a film 500 nm thick on a mirror, with no reflection at its front, absorbs 3.5. With only the radiative loss of a perfect absorber with that gap, a film's efficiency would be 7.7%."]}, "run_times": {"this_property": ["Our DFT code, HSE06 single point with band energies (8 atoms, 64 k-points, bands at 2 k-points): 25 s on 16 vCPUs (Intel Xeon).", "Our DFT code, r²SCAN single point with independent-particle optics (8 atoms, 128 k-points, 85 bands, k·p interpolation between the k-points): 35 s on 4 vCPUs (Intel Xeon).", "Our DFT code, r²SCAN single point with independent-particle optics (8 atoms, 128 k-points, 1 k-point for the optics, 23 empty bands): 24 s on 4 vCPUs (Intel Xeon).", "Together these used 11 vCPU-minutes."]}}